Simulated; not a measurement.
{"formula": "Sr2Mn(BO3)2", "space_group": "R-3m", "property": "electric field gradients and quadrupole couplings", "method": {"name": "r²SCAN+U (U = 1.7 eV on Mn)", "program": "dft", "known_error": "In our tests on 74 crystals, none a known magnet or with a U, 83 quadrupole couplings lay typically 10% from the measured ones, but small ones can be far off, and in four salts with nearly degenerate d orbitals Fe's Mössbauer splittings were mostly 1.6 to 3 times too large."}, "notes": ["The gradients are for atoms at rest. Vzz is the tensor's principal value of largest size. A coupling is the size of eQVzz/h, for the isotope's tabulated quadrupole moment Q (Stone, IAEA, INDC(NDS)-0833, 2021).", "The gradients are those of the magnetic state, whose order, uneven filling of the orbitals or slight distortion can give a site a gradient or an asymmetry that the structure's symmetry forbids. Where it makes a site's atoms differ, the largest is given. An NQR line leaves out the hyperfine field of that order, which would split it.", "The remaining notes are on the crystal's structure and ground state.", "In our tests on oxides of divalent Mn or Ni, the gap in r²SCAN with a U was mostly too narrow, by up to 1.8 eV.", "r²SCAN+U can choose the wrong magnetic order, or give one to a crystal that really has none."], "caution": "The crystal's structure or ground state is in some doubt; see the notes after the results.", "structure": {"cell": {"a": 5.233, "c": 16.547}, "sites": [["Sr", "6c", 0, 0, 0.2174], ["Mn", "3a", 0, 0, 0], ["B", "6c", 0, 0, 0.4179], ["O", "18h", 0.1521, 0.8479, 0.5816]], "relaxed_in": "r²SCAN+U (U = 1.7 eV on Mn)", "starting_structure": "a calculated one from the Open Quantum Materials Database"}, "values": {"sites": {"Sr": {"Vzz_1e21_V_per_m2": 8.91, "asymmetry": 0.0, "isotope": "87Sr", "quadrupole_coupling_size_MHz": 65.7, "highest_NQR_line_MHz": 11.0}, "Mn": {"Vzz_1e21_V_per_m2": -1.8, "asymmetry": 0.01, "isotope": "55Mn", "quadrupole_coupling_size_MHz": 14.3, "highest_NQR_line_MHz": 4.3}, "B": {"Vzz_1e21_V_per_m2": 2.7, "asymmetry": 0.0, "Vzz_axis": "along c", "isotope": "11B", "quadrupole_coupling_size_MHz": 2.65, "highest_NQR_line_MHz": 1.33}, "O": {"Vzz_1e21_V_per_m2": -6.0, "asymmetry": 0.62, "isotope": "17O", "quadrupole_coupling_size_MHz": 3.72, "highest_NQR_line_MHz": 1.05}}}, "ground_state": {"method": "r²SCAN+U", "program": "dft", "energy_above_hull_meV_per_atom": 24, "magnetic_order": "antiferromagnetic"}, "notes_on_the_results": {"notes": ["By Löwdin's projections, B's p orbital along the axis of Vzz holds 0.55 electrons, and the two across it 0.65 each on average. These counts move charge from anions to cations, so they compare only between sites with like neighbours, and to about 0.03 electron. In our tests an imbalance of under 0.2 electron followed the gradient poorly.", "The remaining notes are on the crystal's structure and ground state.", "The crystal lies 24 meV per atom above another structure of this formula, one from OQMD in space group C2/m."]}, "run_times": {"this_property": ["r²SCAN+U single point with electric field gradients (22 atoms, 160 k-points, spin-polarised): 24 s on 16 vCPUs (AMD EPYC).", "r²SCAN+U single point (22 atoms, 160 k-points, spin-polarised): 39 s on 16 vCPUs (AMD EPYC).", "Together these used 17 vCPU-minutes."]}}